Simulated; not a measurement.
{"material": "amorphous Nb₀.₉Zr₀.₁O₂.₄₅ on GaN", "family": "amorphous insulators on GaN and silicon carbide", "design": {"channel": "GaN", "host": "Nb", "guest": "Zr", "share": 0.1, "nitrogen": 0}, "what": "one cell of amorphous Nb₀.₉Zr₀.₁O₂.₄₅", "formula": "Nb26Zr3O71", "method": "Quenched from the melt with the learned potential PET-MAD, which also gave the vibrations, and relaxed with its cell in r²SCAN (our DFT code). The gap with vibrations is from one snapshot, so its difference from the gap at rest is noisy. A gap is at Γ. It passes over one filled level for every 20 anions, and up to as many empty ones that are spread over fewer than ten atoms. Our DFT code is version 0.2.0, and VASP is version 6.6.1, in our patched build r10. PET-MAD gives forces in two ways, as the gradient of its energy and by a quicker direct prediction, which needn't agree with it. This cell was quenched with the gradient, and the glasses in the method's own check against measurements with the direct forces. The optical permittivity is from r²SCAN in VASP.", "check_against_measurements": {"summary": "Barriers for holes were compared with 18 photoemission values from three groups, mostly of simple oxides on GaN. A change of insulator within one group's values was 0.63 eV off, against 1.03 eV for predicting no change, but among the metal oxides alone it was hardly better than predicting no change. Barriers for electrons failed the same check (1.6 eV off, no better than no change), and oxynitrides, the interface's own dipole and the other properties are unchecked.", "properties": {"barrier for holes": {"bar": "missed, with an error in a change of 0.63 eV, where 0.5 was allowed and predicting no change gives 1.03", "least_change_taken_as_resolved": "0.65 eV"}}, "failed": {"barrier for electrons": "an error in a change of 1.63 eV, against a bar of 0.50 and 1.60 for predicting no change"}}, "known_limit": "Against 12 measured cases on GaN and SiC, ten of this method's conduction edges were within about 0.8 eV, as often high as low. MgO's was about 3 eV too low, and that of an oxide of Al and Ti 1.5 eV too high. So a change in the barrier for electrons between insulators was no better than predicting none.", "caveats": ["By our own rule, a cell is partly crystallised if its cations' strongest Bragg peak is over half a perfect crystal's. Glassy ones have 0.15 to 0.4 of it, and some lie between.", "The hybrid's gaps of these glasses can miss those of real films by about 2 eV either way. Silica's is 9.9 eV against a measured 8.9 (Afanas'ev and Stesmans, 2000), and MgO's barriers on GaN are 2.3 eV for holes and 0.1 for electrons, against a measured 1.2 and 2.8 (Supardan and colleagues, 2019)."], "quench_ps": 13.8, "partly_crystallised": false, "density_g_cm3": 4.045, "optical_permittivity_zz": 4.293, "gap_ev": {"r2scan": 3.324, "hse06": 4.338, "dielectric_dependent_pbe0": 4.95, "dielectric_dependent_pbe0_with_vibrations": 4.713}, "cations": {"Nb": {"anions_around": 5.385, "median_bond_angstrom": 1.948}, "Zr": {"anions_around": 6.0, "median_bond_angstrom": 2.103}}, "largest_force_left_ev_angstrom": 0.043, "structure_from_learned_potential": {"lattice_angstrom": [[11.669, 0.0, 0.0], [0.0, 11.669, 0.0], [0.0, 0.0, 11.669]], "sites_fractional": [["Nb", 0.6854, 0.2815, 0.8555], ["O", 0.324, 0.6651, 0.9304], ["O", 0.3805, 0.2951, 0.6653], ["O", 0.4295, 0.7341, 0.761], ["Nb", 0.7594, 0.9988, 0.8456], ["Nb", 0.5891, 0.4566, 0.0994], ["Zr", 0.2582, 0.2502, 0.1876], ["Nb", 0.0686, 0.6689, 0.5785], ["O", 0.8937, 0.0426, 0.9488], ["O", 0.1913, 0.0305, 0.5642], ["O", 0.8798, 0.219, 0.1076], ["Nb", 0.2797, 0.5115, 0.0093], ["O", 0.0146, 0.0355, 0.2439], ["O", 0.0837, 0.0037, 0.032], ["O", 0.8534, 0.8537, 0.8579], ["Zr", 0.7692, 0.7451, 0.9941], ["Nb", 0.1506, 0.9627, 0.2181], ["O", 0.1879, 0.6463, 0.7127], ["Nb", 0.4851, 0.634, 0.8676], ["O", 0.6941, 0.3019, 0.3434], ["O", 0.8704, 0.199, 0.3351], ["O", 0.7384, 0.5665, 0.7021], ["O", 0.2768, 0.4299, 0.1392], ["O", 0.8344, 0.3025, 0.5741], ["O", 0.9976, 0.2388, 0.8827], ["Nb", 0.5054, 0.1449, 0.03], ["O", 0.4025, 0.868, 0.468], ["O", 0.5502, 0.8787, 0.2865], ["Nb", 0.0457, 0.0081, 0.6137], ["Nb", 0.0503, 0.6771, 0.1332], ["Nb", 0.1403, 0.4617, 0.3744], ["O", 0.5628, 0.3536, 0.95], ["O", 0.7813, 0.0308, 0.2121], ["O", 0.2773, 0.8705, 0.6833], ["Nb", 0.425, 0.3361, 0.8147], ["Nb", 0.7454, 0.2101, 0.2165], ["O", 0.8923, 0.8405, 0.3321], ["Nb", 0.5055, 0.2808, 0.5554], ["O", 0.5222, 0.4676, 0.2496], ["O", 0.484, 0.9948, 0.0548], ["Nb", 0.6795, 0.0033, 0.5945], ["O", 0.1459, 0.7993, 0.1682], ["O", 0.0651, 0.8433, 0.5849], ["O", 0.8043, 0.3834, 0.8471], ["O", 0.481, 0.4941, 0.7902], ["O", 0.9764, 0.4206, 0.7197], ["Nb", 0.4655, 0.4839, 0.3994], ["O", 0.0392, 0.9789, 0.7797], ["O", 0.4179, 0.2446, 0.1201], ["O", 0.2154, 0.7201, 0.4968], ["O", 0.7935, 0.1714, 0.7833], ["O", 0.8533, 0.609, 0.921], ["Nb", 0.0089, 0.9053, 0.9181], ["O", 0.7951, 0.5051, 0.3851], ["O", 0.5848, 0.2967, 0.7343], ["Nb", 0.8408, 0.3403, 0.4223], ["Nb", 0.8641, 0.5454, 0.7766], ["O", 0.1144, 0.5206, 0.5239], ["O", 0.129, 0.5817, 0.0275], ["O", 0.6904, 0.9176, 0.9746], ["O", 0.4889, 0.6449, 0.4166], ["O", 0.5557, 0.4338, 0.5317], ["O", 0.1286, 0.2349, 0.0815], ["O", 0.1877, 0.9191, 0.3645], ["O", 0.1956, 0.3148, 0.3299], ["O", 0.6827, 0.5714, 0.0827], ["Nb", 0.2516, 0.8717, 0.515], ["O", 0.1151, 0.5721, 0.2639], ["Nb", 0.8792, 0.992, 0.3465], ["Nb", 0.5495, 0.7972, 0.4204], ["O", 0.6595, 0.1431, 0.9484], ["Nb", 0.9973, 0.161, 0.0217], ["O", 0.4229, 0.1922, 0.8882], ["Nb", 0.2593, 0.7558, 0.7915], ["O", 0.3115, 0.4937, 0.4044], ["O", 0.2607, 0.0737, 0.198], ["O", 0.6193, 0.7006, 0.9088], ["Zr", 0.6414, 0.9409, 0.147], ["O", 0.9586, 0.7793, 0.0364], ["O", 0.9491, 0.6669, 0.4635], ["O", 0.8196, 0.9822, 0.6724], ["O", 0.724, 0.7932, 0.1499], ["O", 0.9676, 0.0332, 0.4771], ["O", 0.9665, 0.6539, 0.6995], ["O", 0.1458, 0.8161, 0.8929], ["O", 0.6069, 0.13, 0.173], ["O", 0.746, 0.0087, 0.4441], ["O", 0.0239, 0.1758, 0.6548], ["Nb", 0.9297, 0.272, 0.7318], ["O", 0.9082, 0.6361, 0.2061], ["O", 0.9898, 0.3926, 0.3857], ["Nb", 0.8363, 0.657, 0.3529], ["O", 0.59, 0.1433, 0.5573], ["O", 0.4353, 0.2972, 0.4184], ["O", 0.4515, 0.5351, 0.0228], ["O", 0.6073, 0.8648, 0.56], ["O", 0.6975, 0.337, 0.1217], ["O", 0.6997, 0.7276, 0.3955], ["O", 0.2906, 0.4023, 0.8922], ["O", 0.6244, 0.0064, 0.7568]]}, "structure_after_r2scan": {"lattice_angstrom": [[11.912, -0.114, 0.195], [-0.114, 11.317, 0.163], [0.195, 0.163, 11.655]], "sites_fractional": [["Nb", 0.6806, 0.2822, 0.8458], ["O", 0.3216, 0.6689, 0.9315], ["O", 0.3774, 0.2855, 0.6736], ["O", 0.4301, 0.7534, 0.7688], ["Nb", 0.762, 0.9953, 0.8459], ["Nb", 0.5793, 0.4538, 0.0934], ["Zr", 0.2548, 0.2538, 0.1764], ["Nb", 0.0823, 0.6701, 0.5786], ["O", 0.8901, 0.0437, 0.9463], ["O", 0.2016, 0.0474, 0.5476], ["O", 0.8772, 0.2268, 0.1066], ["Nb", 0.2738, 0.5146, 0.0042], ["O", 0.0175, 0.04, 0.2488], ["O", 0.0738, 0.0086, 0.0288], ["O", 0.8568, 0.8479, 0.8617], ["Zr", 0.765, 0.7349, 0.9953], ["Nb", 0.1457, 0.9634, 0.2131], ["O", 0.2005, 0.6509, 0.7124], ["Nb", 0.485, 0.6375, 0.8648], ["O", 0.6981, 0.3055, 0.3392], ["O", 0.8652, 0.1939, 0.3348], ["O", 0.756, 0.5968, 0.691], ["O", 0.2808, 0.4384, 0.1409], ["O", 0.8289, 0.2958, 0.577], ["O", 0.9908, 0.2488, 0.8783], ["Nb", 0.5086, 0.1417, 0.0392], ["O", 0.4116, 0.8783, 0.4659], ["O", 0.5574, 0.8653, 0.29], ["Nb", 0.0606, 0.0166, 0.607], ["Nb", 0.0458, 0.6713, 0.1324], ["Nb", 0.1409, 0.4532, 0.3746], ["O", 0.5619, 0.3592, 0.9389], ["O", 0.7816, 0.0295, 0.218], ["O", 0.2769, 0.8833, 0.6763], ["Nb", 0.4234, 0.3341, 0.8185], ["Nb", 0.7437, 0.2104, 0.2146], ["O", 0.8934, 0.8445, 0.3377], ["Nb", 0.4997, 0.2699, 0.5612], ["O", 0.5161, 0.4635, 0.2465], ["O", 0.488, 0.9867, 0.066], ["Nb", 0.6683, 0.991, 0.6074], ["O", 0.139, 0.7971, 0.1654], ["O", 0.0768, 0.8504, 0.5771], ["O", 0.7958, 0.3906, 0.8293], ["O", 0.4754, 0.4986, 0.781], ["O", 0.9719, 0.43, 0.705], ["Nb", 0.4586, 0.4697, 0.3965], ["O", 0.0377, 0.9827, 0.7726], ["O", 0.422, 0.2498, 0.124], ["O", 0.2275, 0.7235, 0.4977], ["O", 0.7933, 0.1709, 0.7818], ["O", 0.8524, 0.6025, 0.9217], ["Nb", 0.0064, 0.9052, 0.9152], ["O", 0.8008, 0.5053, 0.3978], ["O", 0.5807, 0.2907, 0.7275], ["Nb", 0.8401, 0.3396, 0.4247], ["Nb", 0.8693, 0.5574, 0.7703], ["O", 0.1191, 0.5177, 0.5234], ["O", 0.1236, 0.573, 0.0261], ["O", 0.689, 0.9103, 0.9761], ["O", 0.4869, 0.6373, 0.4239], ["O", 0.5509, 0.426, 0.5291], ["O", 0.1226, 0.2451, 0.0747], ["O", 0.196, 0.9219, 0.3558], ["O", 0.1916, 0.3031, 0.324], ["O", 0.6743, 0.5732, 0.0796], ["Nb", 0.2623, 0.8829, 0.5056], ["O", 0.116, 0.5654, 0.264], ["Nb", 0.8763, 0.0024, 0.3572], ["Nb", 0.5535, 0.7866, 0.4296], ["O", 0.657, 0.146, 0.9525], ["Nb", 0.994, 0.1684, 0.0185], ["O", 0.4258, 0.1878, 0.8979], ["Nb", 0.2625, 0.767, 0.7905], ["O", 0.3086, 0.4862, 0.3991], ["O", 0.2568, 0.0728, 0.1725], ["O", 0.6218, 0.6953, 0.8996], ["Zr", 0.6471, 0.9344, 0.1528], ["O", 0.9588, 0.7722, 0.0353], ["O", 0.957, 0.6684, 0.4733], ["O", 0.8067, 0.9673, 0.6813], ["O", 0.734, 0.7875, 0.154], ["O", 0.9658, 0.0389, 0.4852], ["O", 0.9864, 0.6662, 0.7086], ["O", 0.1445, 0.822, 0.8909], ["O", 0.6072, 0.1243, 0.18], ["O", 0.7455, 0.0003, 0.4564], ["O", 0.0295, 0.1865, 0.6495], ["Nb", 0.9281, 0.2757, 0.7244], ["O", 0.9122, 0.6331, 0.2192], ["O", 0.9907, 0.3831, 0.3927], ["Nb", 0.8445, 0.6663, 0.368], ["O", 0.5814, 0.1303, 0.5576], ["O", 0.4288, 0.2885, 0.4247], ["O", 0.4502, 0.5377, 0.0155], ["O", 0.5967, 0.8497, 0.577], ["O", 0.6849, 0.333, 0.114], ["O", 0.704, 0.7267, 0.4115], ["O", 0.2899, 0.395, 0.8966], ["O", 0.6214, 0.0094, 0.7677]]}, "run_times": ["r²SCAN and HSE06 on the channel's crystal in our DFT code (4 atoms): 11 s on 16 vCPUs (Intel Xeon).", "melt and quench of the insulator on the channel with PET-MAD, 10 runs (284 atoms): 733 to 1,708 s each on 16 vCPUs (AMD EPYC, Intel Xeon).", "r²SCAN relaxation of the stack in our DFT code, 10 runs (374 atoms): 460 to 1,990 s each on 16 vCPUs (Intel Xeon).", "melt, quench and vibrations of the glass with PET-MAD, on its energy's gradient, 6 runs (100 atoms): 3,254 to 3,373 s each on 4 vCPUs (AMD EPYC).", "r²SCAN relaxation of the glass in our DFT code, 6 runs (100 atoms): 130 to 1,316 s each on 16 vCPUs (AMD EPYC, Intel Xeon).", "levels of the glass in our DFT code, once with HSE06 and twice with dielectric-dependent PBE0, 6 runs (100 atoms): 239 to 862 s each on 16 vCPUs (AMD EPYC, Intel Xeon)."]}